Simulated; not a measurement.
{"formula": "ZnAl2GeN4", "space_group": "I-42m", "property": "Seebeck coefficient against doping and temperature", "of": {"carriers": "electrons"}, "method": {"name": "Boltzmann equation at a constant relaxation time, on HSE06's bands with spin–orbit coupling, as our own script fitted them to its levels and r²SCAN's", "program": "The DFT code and BoltzTraP2 26.3.1"}, "notes": ["BoltzTraP2 interpolated the bands from 218 k-points that symmetry leaves distinct, and misses further points near the edges by about 2 meV.", "Each mass is that of one parabolic band with as many electrons and the same conductivity or Seebeck coefficient.", "The values without an axis are for grains of all orientations side by side.", "While one sign of carrier conducts, the coefficient depends on how the relaxation time changes with energy, and not on its length. The second set of values has scattering in proportion to the density of states, which in doped crystals missed measurements by more, nearly always falling short, and sometimes had the wrong sign.", "Doping only moves the Fermi level in the static crystal's bands, which is crude at 10²¹ per cm³. Phonon drag and polarons are left out, and whether the crystal can be so doped or so heated isn't calculated.", "The remaining notes are on the crystal's structure and ground state.", "The gap in r²SCAN is typically 20 to 30% too narrow, by our tests."], "caution": "Some of these results are doubtful; see the notes after them.", "structure": {"cell": {"a": 4.462, "c": 8.725}, "sites": [["Zn", "2a", 0, 0, 0], ["Al", "4d", 0, 0.5, 0.25], ["Ge", "2b", 0, 0, 0.5], ["N", "8i", 0.2334, 0.2334, 0.3693]], "relaxed_in": "r²SCAN", "starting_structure": "a calculated one from the Alexandria database"}, "values": {"net_doping_per_cm3": [1e+18, 1e+19, 1e+20, 1e+21], "seebeck_coefficient_microvolt_per_K": {"300 K": [-335, -153, -42, null], "600 K": [-425, -233, -83, null], "900 K": [-482, -288, -124, null]}, "seebeck_coefficient_with_scattering_by_density_of_states_microvolt_per_K": {"300 K": [-285, -114, -23, null], "600 K": [-375, -186, -47, null], "900 K": [-426, -233, -69, null]}, "seebeck_coefficient_by_axis_microvolt_per_K": {"a": {"300 K": [-334, -153, -42, null], "600 K": [-425, -233, -82, null], "900 K": [-481, -287, -122, null]}, "c": {"300 K": [-335, -153, -42, null], "600 K": [-426, -234, -84, null], "900 K": [-484, -290, -130, null]}}, "conductivity_over_relaxation_time_1e18_per_ohm_m_s": {"300 K": [0.096, 0.94, 8.6, null], "600 K": [0.092, 0.91, 8.5, null], "900 K": [0.089, 0.88, 8.2, null]}, "conductivity_over_relaxation_time_by_axis_1e18_per_ohm_m_s": {"a": {"300 K": [0.11, 1.0, 9.4, null], "600 K": [0.1, 1.0, 9.2, null], "900 K": [0.097, 0.97, 9.0, null]}, "c": {"300 K": [0.077, 0.76, 7.0, null], "600 K": [0.075, 0.74, 6.9, null], "900 K": [0.072, 0.72, 6.8, null]}}, "fermi_level_above_the_conduction_band_bottom_eV": {"300 K": [-0.03, 0.05, 0.25, null], "600 K": [-0.12, 0.01, 0.24, null], "900 K": [-0.24, -0.05, 0.22, null]}, "conductivity_mass_in_electron_masses": {"300 K": [0.29, 0.3, 0.33, null], "600 K": [0.3, 0.31, 0.33, null], "900 K": [0.32, 0.32, 0.34, null]}, "seebeck_mass_in_electron_masses": {"300 K": [0.29, 0.29, 0.3, null], "600 K": [0.29, 0.3, 0.31, null], "900 K": [0.31, 0.31, 0.34, null]}, "highest_power_factor_over_relaxation_time_1e10_W_per_m_K2_s": {"300 K": 2.2, "600 K": 9.2, "900 K": 23}, "doping_at_that_power_factor_per_cm3": {"300 K": 1e+19, "600 K": 3e+20, "900 K": 4e+20}, "seebeck_coefficient_at_that_power_factor_microvolt_per_K": {"300 K": -130, "600 K": -60, "900 K": -92}, "with_a_coefficient_of_at_least_100_microvolt_per_K": {"highest_power_factor_over_relaxation_time_1e10_W_per_m_K2_s": {"600 K": 6.2, "900 K": 15}, "doping_at_that_power_factor_per_cm3": {"600 K": 4e+19, "900 K": 2e+20}, "seebeck_coefficient_at_that_power_factor_microvolt_per_K": {"600 K": -130, "900 K": -101}}, "gap_of_these_bands_eV": 4.22}, "ground_state": {"method": "r²SCAN", "program": "dft", "energy_above_hull_meV_per_atom": 9, "magnetic_order": "none"}, "notes_on_the_results": {"notes": ["The bands are r²SCAN's, corrected by a fit to HSE06's own levels at 60 k-points. Near the edges the fit misses a point that is left out of it by about 1 meV, on average.", "The bands have a gap of 4.22 eV, against a gap of 3.37 eV in r²SCAN with spin–orbit coupling.", "Within 0.3 eV of their bottom, the conduction bands have minima at Γ (one valley).", "A null Seebeck coefficient at one doping is where the Fermi level would lie over 0.5 eV beyond the gap, which wasn't calculated.", "The highest power factor is sought among the dopings of 10¹⁷ to 10²¹ per cm³ that give the coefficient the carriers' own sign, and leave the Fermi level within 0.5 eV of the gap. At 600 and 900 K it is still rising at one of those limits. At 600 and 900 K its coefficient is under 100 μV/K in size, so the carriers' own conduction of heat would leave a poor thermoelectric."], "on_the_method": {"known_error": "In our only tests with gaps over 1 eV in r²SCAN, on three oxides and TiCoSb, whose gaps reach 2.2 eV, it fell short of all 14 measured coefficients, typically by a third."}}, "run_times": {"this_property": ["r²SCAN+SOC single point with band energies, 3 runs (8 atoms, 5×5×5 k-mesh): from 9 s (bands at 50 k-points) to 19 s (bands at 144 k-points) on 16 vCPUs (AMD EPYC), summing to 38 s.", "r²SCAN+SOC single point with band energies, 2 runs (8 atoms, 5×5×5 k-mesh): 9 s (bands at 3 k-points) and 16 s (bands at 12 k-points) on 4 vCPUs (AMD EPYC).", "Gaussian-process model of a hybrid's correction to the bands, 3 runs: 2 s each on 4 vCPUs (AMD EPYC), summing to 6 s.", "HSE06+SOC single point with band energies, 2 runs (8 atoms, 75 k-points, light settings): 59 s (bands at 20 k-points) and 75 s (bands at 28 k-points) on 16 vCPUs (AMD EPYC).", "BoltzTraP2, band interpolation and Boltzmann transport (8 atoms, 12 bands, 218 irreducible k-points): 10 s on 4 vCPUs (AMD EPYC).", "BoltzTraP2, band interpolation and search for valleys (8 atoms, 12 bands, 218 irreducible k-points): 4 s on 4 vCPUs (AMD EPYC).", "Together these used 49 vCPU-minutes."]}}